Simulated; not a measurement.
{"formula": "Li4Ba2SrAs4", "space_group": "Immm", "property": "refractive index and optical absorption", "method": {"name": "r²SCAN by independent particles, moved to HSE06's gap, without excitons, local fields, phonons or spin–orbit coupling", "program": "dft", "known_error": "In our tests on 54 crystals with direct gaps over 1.2 eV, it missed the refractive index measured below the gap by 3% on average, while Abbe numbers were about a quarter too high, and absorption near the edge was often only half the measured."}, "notes": ["Coordinates of k are in the reciprocal axes of the conventional cell."], "caution": "Some of these results are doubtful; see the notes after them.", "structure": {"cell": {"a": 4.716, "b": 7.014, "c": 15.432}, "sites": [["Li", "8l", 0, 0.1945, 0.1739], ["Ba", "4i", 0, 0, 0.3672], ["Sr", "2b", 0, 0.5, 0.5], ["As", "4g", 0, 0.3209, 0], ["As", "4j", 0.5, 0, 0.2083]], "relaxed_in": "r²SCAN", "starting_structure": "a calculated one from the Open Quantum Materials Database"}, "values": {"refractive_index_at_long_wavelengths": 2.88, "electronic_permittivity": 8.32, "refractive_index_at_589_nm": 3.14, "refractive_index_at_589_nm_by_polarisation": {"along a": 3.13, "along b": 3.18, "along c": 3.11}, "birefringence_at_long_wavelengths": 0.124, "birefringence_at_589_nm": 0.068, "abbe_number": null, "onset_of_direct_absorption_at_1_per_μm_eV": 1.68, "onset_above_band_gap_eV": 1.12, "onset_of_direct_absorption_at_10_per_μm_eV": 2.58, "direct_absorption_at_589_nm_per_μm": 8.1, "efficiency_of_an_ideal_solar_cell_0.5_μm_thick_by_direct_absorption_percent": 9.6}, "ground_state": {"method": "r²SCAN", "program": "dft", "energy_above_hull_meV_per_atom": 2, "magnetic_order": "none"}, "notes_on_the_results": {"notes": ["Every transition is moved up by 0.32 eV, which makes the least direct gap 0.83 eV, as in HSE06. The band gap in HSE06 is 0.56 eV, and without phonons nothing is absorbed between the two.", "The transition across r²SCAN's least direct gap, at a point near k = (0, 0.47, 0.03), is weak: its Kane energy 2|p|²/m is 0.02 eV, as a mean over polarisations (0.05 along a, 0.00 along b and 0.00 along c). The first transition at that point whose mean Kane energy is 1 eV or more lies 1.08 eV higher.", "Direct absorption that is under 1 per μm, but can still matter in a thick piece, begins at the least direct gap of 0.83 eV.", "Some polarisation reaches 1 per μm at 0.92 eV, and at 1.73 eV all of them do, a spread of 0.81 eV. By axis, it is first reached at 1.73 eV along a, 1.10 eV along b and 0.92 eV along c. In between, the strongest absorption falls back to 1.2 per μm, at 1.49 eV.", "Up to 8 eV, the mean ε₂, smoothed by 0.1 eV, has peaks of 0.37 at 1.1 eV, 2.5 at 2.0 eV and 15 at 4.3 eV.", "Light of 589 nm lies above the direct gap, so the index there is the real part of a complex one, which we haven't tested and which can change fast with the wavelength. The mean index rises by 0.1652 from 656 to 486 nm, for an Abbe number of 12.9, which doesn't count, since the crystal absorbs at or near those wavelengths.", "Sunlight (AM1.5G) offers 64.1 mA/cm² above the band gap of 0.56 eV, of which a film 500 nm thick on a mirror, with no reflection at its front, absorbs 36.6 by direct transitions. With only the radiative loss of a perfect absorber with that gap, a film's efficiency would be 9.6%.", "The onsets share the error of HSE06's gap. In our tests on 27 semiconductors to which it gave under 1 eV, HSE06 missed the measured gap by 0.2 eV on average.", "The remaining notes are on the crystal's structure and ground state.", "In r²SCAN, a gap as narrow as this crystal's is often half the real one, or less."]}, "run_times": {"this_property": ["HSE06 single point with band energies, 3 runs (11 atoms, 72 k-points): from 19 s (bands at 10 k-points) to 36 s (bands at 5 k-points) on 16 vCPUs, summing to 89 s.", "r²SCAN single point with independent-particle optics (11 atoms, 135 k-points, 114 bands, k·p interpolation between the k-points): 43 s on 4 vCPUs (AMD EPYC).", "r²SCAN single point with independent-particle optics (11 atoms, 135 k-points, 1 k-point for the optics, 32 empty bands): 18 s on 4 vCPUs (AMD EPYC).", "Together these used 28 vCPU-minutes."]}}